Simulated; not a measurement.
{"formula": "Y2ZnSi3", "space_group": "Imm2", "property": "plasma frequency and Fermi velocity", "method": {"name": "r²SCAN", "program": "The DFT code and BoltzTraP2 26.3.1", "known_error": "In our tests on 28 metals, its plasma frequencies missed the measured ones by 13% in the median and were mostly too high, most of all in the magnets Fe and FeSn, at 1.7 and 2.6 times the measured."}, "notes": ["BoltzTraP2 interpolated the bands from 5703 irreducible k-points. The sums over the Fermi surface are at 300 K, without spin–orbit coupling. The plasma frequency is Drude's, unscreened. All electrons are taken to have one mean free path λ, which isn't calculated. Correlations that make electrons heavier are left out."], "values": {"plasma_frequency_eV": 2.78, "rms_fermi_velocity_1e5_m_per_s": 5.66, "resistivity_times_mean_free_path_1e-16_ohm_m2": 38.7, "lowest_plasma_frequency_eV": 2.48, "highest_plasma_frequency_eV": 3.14, "resistivity_times_mean_free_path_along_best_axis_1e-16_ohm_m2": 33.8, "resistivity_times_mean_free_path_along_worst_axis_1e-16_ohm_m2": 44.8}, "structure": {"cell": {"a": 4.079, "b": 4.079, "c": 13.797}, "sites": [["Y", "2a", 0, 0, 0], ["Y", "2b", 0, 0.5, 0.2584], ["Zn", "2a", 0, 0, 0.5899], ["Si", "2a", 0, 0, 0.422], ["Si", "2b", 0, 0.5, 0.6713], ["Si", "2b", 0, 0.5, 0.8383]], "relaxed_in": "r²SCAN", "starting_structure": "a calculated one from the Alexandria database"}, "ground_state": {"method": "r²SCAN", "program": "dft", "energy_above_hull_meV_per_atom": 0, "magnetic_order": "none"}, "notes_on_the_results": {"notes": ["The plasma frequency is 3.14 eV along a, 2.69 along c and 2.48 along b, with a root mean square of 2.78. On their own k-mesh, these sums have 0.18 states per eV and atom at the Fermi level.", "The resistivity times λ is 33.8 × 10⁻¹⁶ Ω m² along a, 39.1 along c and 44.8 along b, with a harmonic mean of 38.7."]}, "run_times": {"this_property": ["r²SCAN single point with band energies (6 atoms, 392 k-points, bands at 130 k-points): 17 s on 4 vCPUs (AMD EPYC).", "r²SCAN single point with band energies, 9 runs (6 atoms, 392 k-points): from 9 s (bands at 278 k-points) to 55 s (bands at 2,852 k-points) on 16 vCPUs (AMD EPYC), summing to 3.4 min.", "BoltzTraP2, band interpolation and Boltzmann transport, 4 runs (6 atoms): from 5 s (3 bands, 130 irreducible k-points) to 21 s (4 bands, 1,972 irreducible k-points) on 4 vCPUs (AMD EPYC), summing to 38 s.", "BoltzTraP2, band interpolation and Boltzmann transport (6 atoms, 4 bands, 5,703 irreducible k-points): 92 s on 32 vCPUs (Intel Xeon).", "Together these used 1.8 vCPU-hours."]}}